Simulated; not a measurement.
{"material": "amorphous SiO₂/largely crystalline HfO₂ with an oxide layer of 75% Ge and 25% Ta", "family": "dipole layers between amorphous silica and largely crystalline hafnia", "design": {"dopant": "Ta", "codopant": "Ge", "share": 75}, "added_cations_1e14_per_cm2": {"Ge": 5.44, "Ta": 1.81}, "method": "Learned potentials made this structure. NEP89 quenched the two films, and PET-MAD relaxed them, and then, with every mass set to 25 u, melted the middle of the stack at 5000 K, held it at 3200 K for 4.5 ps, cooled it to 1400 K in 9 ps and then to 100 K, and relaxed it. r²SCAN at 500 eV (PAW, Γ point, dipole correction) then relaxed it for up to 12 steps, towards 0.12 eV/Å. Atoms tagged 0 stayed where the potentials put them, and those tagged 2 moved as one body. The undoped stacks' and crystalline oxides' values were calculated beforehand in the DFT code, with the same PAW files. A threshold shift is the vacuum step of a blank, which is the same stack with a layer of HfO₂, less this stack's.", "check_against_measurements": "This method missed its check: for six elements, differences between mean shifts were 0.32 V off, where 0.25 was allowed and predicting no change gives 0.44. That supports a large change's direction, and not its size. The other quantities are unchecked. No measured shift was compared for Ge.", "limits": "There is no silicon channel, gate metal or fixed charge, and the layer was put at the interface by hand. The potentials have no explicit long-range electrostatics. PET-MAD's energies favour large dipoles more than r²SCAN's do, so it probably exaggerates differences between layers. The slab's free faces can set its gap. The melt's height is fixed by an assumed volume for each oxide, which the added thickness mostly repeats.", "note": "This is one small glass. Its step scatters from glass to glass by 0.6 to 1.2 V, depending on the layer, so only the mean of many is a prediction. A state's shares are as the DFT code divides it among the atoms, and another division would give other shares.", "zero_of_the_shifts": "The blank only adds HfO₂ to HfO₂, which should shift nothing, yet its vacuum step lies 0.26 ± 0.05 V from that of the stack with no layer, for an unknown cause. So the zero of these shifts is unsure by about that much, and those from the blank were mostly more negative than the measured ones. This layer's mean shift is negative from the blank and positive from the stack with no layer, so the calculation doesn't show which way it moves a threshold.", "threshold_shift_of_all_cells_V": {"mean": -0.209, "standard_error": 0.072, "cells": 126, "mean_from_the_stack_with_no_layer": 0.06}, "r2SCAN": {"vacuum_step_hafnia_less_silica_eV": 0.069, "slab_gap_eV": 3.334, "highest_filled_state_shares": {"Si": 0.0, "O": 0.95, "Hf": 0.04, "Ge": 0.0, "Ta": 0.0}, "lowest_empty_state_shares": {"Si": 0.04, "O": 0.58, "Hf": 0.13, "Ge": 0.22, "Ta": 0.03}, "threshold_shift_V": -2.09, "largest_force_left_eV_per_angstrom": 0.073, "dopants": {"Ge": {"effective_coordination_number": 4.21, "oxygen_bond_angstrom": 1.772, "share_of_its_oxygens_on_Si": 0.33, "share_of_its_oxygens_on_Hf": 0.48}, "Ta": {"effective_coordination_number": 4.88, "oxygen_bond_angstrom": 1.91, "share_of_its_oxygens_on_Si": 0.3, "share_of_its_oxygens_on_Hf": 0.5}}, "Si_O_Si_bridges": 42, "oxygens_on_one_Si": 11, "O_O_bonds": 0}, "structure_from_the_learned_potentials": {"cell_angstrom": [10.5, 10.5, 29.0], "elements": "Si O O Si O O Si O O O O O O O O O O O Si Si O Si O O O O Si Si O O Si O O Si Si O Si O Si Si O O O O Si Si O O O O O O O Si Si O O O Si Si Si O O Si O O O Si O O O Si O Hf Hf O Hf O O O Hf O O Hf O O O O O O Hf Hf Hf O O O O Hf O Hf Hf O O Hf Hf O O Hf O Hf Hf O Hf O Hf O Hf O O O O O Hf O O Hf O O O Hf O O O O O O O O O O O Hf O Hf O O O Ge O O O Ta O O O O O Ge Ta O O O Ge Ge Ge O O Ge O", "tags": "1101100101110010011011110110010001000101000001111001001000110110100010101112221221122122211212112222111212211222211211112211221211212112212211121111111111111111111111111", "positions_angstrom": [[2.838, 7.651, 10.768], [3.47, 6.63, 9.716], [6.627, 9.704, 5.323], [9.896, 1.018, 10.944], [6.12, 5.811, 18.481], [6.718, 4.893, 7.517], [4.509, 2.993, 8.23], [5.904, 2.886, 9.03], [7.6, 8.615, 7.615], [3.82, 4.319, 12.026], [4.304, 4.713, 14.842], [7.984, 8.978, 10.184], [5.556, 5.339, 5.18], [1.045, 4.351, 5.84], [4.377, 10.089, 9.878], [8.348, 3.036, 8.18], [1.243, 9.675, 5.454], [7.323, 4.6, 10.195], [9.668, 6.367, 10.097], [0.204, 8.68, 6.23], [1.814, 6.895, 11.726], [4.432, 9.826, 11.503], [0.086, 8.952, 18.003], [10.407, 7.765, 10.249], [4.457, 6.346, 7.299], [8.283, 0.92, 11.155], [1.467, 6.17, 13.114], [7.862, 9.688, 6.4], [9.864, 2.401, 6.143], [0.0, 5.026, 9.914], [4.021, 10.445, 8.339], [7.293, 3.114, 5.732], [2.915, 6.08, 5.206], [0.612, 3.504, 9.722], [3.371, 5.82, 8.362], [4.822, 3.277, 6.65], [7.117, 3.914, 8.76], [10.486, 10.445, 9.881], [1.555, 5.878, 6.096], [8.961, 6.072, 13.236], [3.652, 4.265, 8.779], [3.831, 10.454, 5.219], [1.917, 5.953, 7.677], [3.85, 1.557, 8.429], [6.113, 4.17, 6.178], [2.364, 3.602, 12.14], [6.408, 7.064, 9.902], [8.587, 6.271, 11.512], [4.022, 8.266, 11.646], [1.891, 1.73, 6.072], [5.171, 9.845, 7.358], [1.94, 3.324, 10.607], [8.015, 0.734, 6.888], [0.844, 2.901, 6.577], [6.877, 5.932, 10.976], [9.223, 9.119, 5.722], [2.683, 10.059, 7.504], [0.941, 3.118, 8.19], [0.563, 9.018, 9.428], [7.58, 7.899, 9.056], [2.395, 0.167, 6.017], [1.269, 4.603, 12.796], [5.986, 5.84, 12.284], [8.362, 2.306, 6.709], [2.093, 8.824, 9.908], [4.749, 7.971, 5.3], [0.517, 7.113, 5.839], [4.431, 6.442, 5.685], [8.648, 6.653, 8.885], [0.293, 8.938, 7.837], [10.042, 2.506, 10.37], [5.069, 9.499, 5.759], [8.264, 1.594, 14.356], [1.496, 2.583, 19.619], [3.696, 0.507, 18.392], [3.744, 9.167, 22.001], [4.861, 7.418, 22.29], [6.226, 0.415, 23.762], [2.308, 9.521, 14.841], [3.742, 5.672, 22.002], [4.859, 0.417, 22.287], [4.641, 7.396, 15.782], [2.256, 0.506, 19.771], [7.524, 9.161, 23.391], [3.744, 2.169, 21.999], [10.424, 7.546, 20.245], [8.994, 5.664, 22.002], [6.27, 2.161, 21.804], [8.668, 0.411, 23.812], [6.32, 3.367, 16.034], [1.368, 8.971, 19.674], [2.276, 9.165, 23.394], [4.217, 5.626, 19.322], [3.42, 3.919, 23.814], [8.814, 0.897, 17.281], [2.934, 2.292, 17.96], [8.668, 3.91, 23.811], [4.858, 3.92, 22.287], [8.673, 7.413, 23.818], [7.521, 2.16, 23.388], [9.005, 10.092, 18.752], [2.577, 9.443, 17.74], [5.04, 3.866, 20.098], [2.273, 2.168, 23.39], [9.825, 0.433, 14.164], [0.977, 3.918, 23.764], [8.995, 9.161, 22.001], [6.078, 9.135, 19.751], [1.939, 6.863, 16.552], [10.112, 7.413, 22.293], [10.108, 3.912, 22.288], [1.024, 9.156, 21.81], [7.524, 5.662, 23.391], [0.288, 2.506, 18.098], [7.895, 6.521, 18.215], [3.425, 7.42, 23.82], [4.428, 3.123, 16.642], [7.487, 7.582, 16.508], [9.659, 5.731, 18.357], [10.235, 0.142, 20.122], [6.272, 9.159, 21.806], [6.232, 7.413, 23.764], [0.738, 5.74, 19.664], [2.415, 4.447, 19.543], [6.227, 3.916, 23.762], [2.273, 5.668, 23.393], [7.836, 8.314, 19.121], [1.02, 2.161, 21.806], [7.936, 3.086, 18.871], [6.368, 2.223, 19.646], [6.271, 5.663, 21.805], [5.398, 9.372, 17.782], [1.021, 5.662, 21.808], [0.009, 3.903, 20.264], [4.946, 7.484, 20.148], [3.419, 0.419, 23.812], [8.993, 2.16, 21.998], [5.953, 10.02, 11.996], [0.982, 7.412, 23.769], [0.978, 0.417, 23.763], [9.702, 9.141, 15.277], [1.344, 8.69, 16.375], [7.359, 0.35, 19.679], [10.109, 0.412, 22.288], [5.364, 1.852, 17.955], [6.26, 3.386, 13.4], [2.353, 7.114, 19.467], [9.126, 2.611, 17.663], [3.802, 5.05, 17.244], [2.419, 2.359, 13.11], [6.577, 9.402, 15.083], [7.683, 3.296, 14.767], [10.438, 6.652, 13.479], [2.604, 6.489, 14.164], [7.893, 7.0, 13.978], [0.087, 0.726, 12.371], [8.471, 9.467, 13.108], [5.048, 4.585, 13.214], [2.685, 0.802, 14.195], [3.538, 0.143, 12.553], [3.842, 1.567, 15.437], [0.927, 1.158, 14.962], [3.397, 6.142, 15.772], [7.605, 9.903, 11.622], [8.093, 8.547, 14.75], [8.94, 3.583, 16.214], [4.895, 0.342, 20.092], [5.86, 8.432, 16.382], [8.686, 4.568, 13.643]]}, "structure_after_r2SCAN": {"cell_angstrom": [10.5, 10.5, 29.0], "elements": "Si O O Si O O Si O O O O O O O O O O O Si Si O Si O O O O Si Si O O Si O O Si Si O Si O Si Si O O O O Si Si O O O O O O O Si Si O O O Si Si Si O O Si O O O Si O O O Si O Hf Hf O Hf O O O Hf O O Hf O O O O O O Hf Hf Hf O O O O Hf O Hf Hf O O Hf Hf O O Hf O Hf Hf O Hf O Hf O Hf O O O O O Hf O O Hf O O O Hf O O O O O O O O O O O Hf O Hf O O O Ge O O O Ta O O O O O Ge Ta O O O Ge Ge Ge O O Ge O", "tags": "1101100101110010011011110110010001000101000001111001001000110110100010101112221221122122211212112222111212211222211211112211221211212112212211121111111111111111111111111", "positions_angstrom": [[2.924, 7.711, 10.717], [3.54, 6.665, 9.68], [6.627, 9.704, 5.323], [9.994, 1.084, 11.006], [6.534, 5.901, 18.17], [6.718, 4.893, 7.517], [4.509, 2.993, 8.23], [5.896, 2.907, 9.045], [7.6, 8.615, 7.615], [3.965, 4.359, 11.817], [4.453, 4.673, 14.616], [8.15, 8.982, 10.139], [5.556, 5.339, 5.18], [1.045, 4.351, 5.84], [4.511, 10.086, 9.83], [8.348, 3.036, 8.18], [1.243, 9.675, 5.454], [7.398, 4.618, 10.164], [9.793, 6.406, 10.004], [0.204, 8.68, 6.23], [1.888, 6.945, 11.64], [4.606, 9.83, 11.447], [0.489, 9.032, 17.7], [10.513, 7.801, 10.203], [4.457, 6.346, 7.299], [8.379, 0.935, 11.11], [1.624, 6.186, 13.021], [7.862, 9.688, 6.4], [9.864, 2.401, 6.143], [0.135, 5.066, 9.872], [4.021, 10.445, 8.339], [7.293, 3.114, 5.732], [2.915, 6.08, 5.206], [0.67, 3.514, 9.726], [3.371, 5.82, 8.362], [4.822, 3.277, 6.65], [7.117, 3.914, 8.76], [10.625, 10.51, 9.939], [1.555, 5.878, 6.096], [9.141, 6.059, 13.078], [3.652, 4.265, 8.779], [3.831, 10.454, 5.219], [1.917, 5.953, 7.677], [3.85, 1.557, 8.429], [6.113, 4.17, 6.178], [2.53, 3.626, 12.044], [6.517, 7.086, 9.855], [8.718, 6.325, 11.389], [4.099, 8.304, 11.614], [1.891, 1.73, 6.072], [5.171, 9.845, 7.358], [2.014, 3.256, 10.564], [8.015, 0.734, 6.888], [0.844, 2.901, 6.577], [7.013, 5.972, 10.925], [9.223, 9.119, 5.722], [2.683, 10.059, 7.504], [0.941, 3.118, 8.19], [0.64, 9.082, 9.418], [7.69, 7.913, 9.039], [2.395, 0.167, 6.017], [1.44, 4.625, 12.694], [6.12, 5.892, 12.228], [8.362, 2.306, 6.709], [2.189, 8.879, 9.841], [4.749, 7.971, 5.3], [0.517, 7.113, 5.839], [4.431, 6.442, 5.685], [8.765, 6.677, 8.8], [0.293, 8.938, 7.837], [10.077, 2.57, 10.398], [5.069, 9.499, 5.759], [8.312, 1.521, 14.146], [1.907, 2.708, 19.281], [4.099, 0.604, 18.013], [4.198, 9.306, 21.627], [5.316, 7.558, 21.916], [6.68, 0.555, 23.388], [2.507, 9.517, 14.499], [4.197, 5.812, 21.628], [5.313, 0.557, 21.914], [4.903, 7.428, 15.47], [2.691, 0.585, 19.41], [7.979, 9.301, 23.017], [4.198, 2.309, 21.626], [10.85, 7.657, 19.875], [9.448, 5.804, 21.628], [6.725, 2.301, 21.43], [9.123, 0.551, 23.439], [6.655, 3.598, 15.769], [1.818, 9.078, 19.338], [2.73, 9.305, 23.021], [4.661, 5.749, 19.055], [3.874, 4.059, 23.44], [9.382, 0.935, 16.731], [3.359, 2.446, 17.714], [9.123, 4.05, 23.438], [5.313, 4.06, 21.914], [9.128, 7.553, 23.445], [7.976, 2.3, 23.014], [9.449, 10.219, 18.366], [2.956, 9.54, 17.347], [5.488, 3.971, 19.736], [2.728, 2.307, 23.016], [10.003, 0.512, 14.317], [1.432, 4.058, 23.39], [9.45, 9.301, 21.627], [6.516, 9.281, 19.398], [2.236, 6.85, 16.414], [10.567, 7.553, 21.919], [10.563, 4.052, 21.915], [1.479, 9.296, 21.437], [7.978, 5.802, 23.017], [0.73, 2.625, 17.714], [8.304, 6.624, 17.952], [3.88, 7.56, 23.447], [4.758, 3.214, 16.372], [7.766, 7.634, 16.258], [10.073, 5.848, 17.958], [10.646, 0.308, 19.733], [6.726, 9.299, 21.433], [6.686, 7.553, 23.39], [1.172, 5.864, 19.275], [2.836, 4.571, 19.242], [6.682, 4.056, 23.388], [2.728, 5.808, 23.02], [8.274, 8.465, 18.774], [1.475, 2.301, 21.432], [8.369, 3.114, 18.393], [6.793, 2.332, 19.26], [6.726, 5.803, 21.432], [5.707, 9.445, 17.474], [1.476, 5.801, 21.434], [0.421, 4.042, 19.876], [5.406, 7.627, 19.796], [3.874, 0.559, 23.438], [9.447, 2.3, 21.624], [6.132, 9.89, 11.938], [1.436, 7.552, 23.395], [1.432, 0.557, 23.389], [9.973, 9.095, 15.141], [1.673, 8.685, 16.1], [7.795, 0.487, 19.223], [10.564, 0.552, 21.915], [5.778, 1.937, 17.582], [6.398, 3.324, 13.123], [2.803, 7.268, 19.154], [9.593, 2.686, 17.209], [4.202, 5.138, 17.01], [2.681, 2.452, 13.084], [6.849, 9.416, 14.826], [7.897, 3.286, 14.446], [10.596, 6.636, 13.411], [2.801, 6.526, 14.014], [8.072, 6.955, 13.834], [0.168, 0.873, 12.451], [8.767, 9.432, 12.99], [5.208, 4.549, 13.008], [2.917, 0.842, 14.09], [3.757, 0.271, 12.405], [4.147, 1.484, 15.341], [1.215, 1.194, 14.937], [3.667, 6.163, 15.578], [7.793, 9.895, 11.6], [8.364, 8.514, 14.573], [9.351, 3.56, 15.715], [5.344, 0.492, 19.716], [6.118, 8.451, 16.103], [8.863, 4.52, 13.27]]}, "run_times": ["melt and quench of 2 cells with the learned potential PET-MAD, 64 runs (169 atoms): 2,138 to 6,758 s each on 4 vCPUs (AMD EPYC, Intel Xeon).", "r²SCAN relaxation, 127 runs (169 atoms): 109 to 902 s each on 16 vCPUs (AMD EPYC, Intel Xeon).", "HSE06 single point, 4 runs (169 atoms): 449 to 876 s each on 16 vCPUs (AMD EPYC, Intel Xeon)."]}